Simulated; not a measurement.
{"formula": "Mn2ZrS4", "space_group": "P4_122", "property": "band gap and magnetic moments under pressure", "method": {"name": "r²SCAN, from cells of slightly less and more volume with the shape and atoms relaxed, at 0 K", "program": "dft", "known_error": "In our tests of r²SCAN on nine mostly stiff crystals without moments, the gap's dE/d ln V was on average 1.0 eV from the measured one and its dE/dP 7 meV per GPa, though a soft crystal's error per GPa can be many times that, and those tests say nothing of a magnet's slopes."}, "notes": ["The remaining notes are on the crystal's structure and ground state.", "r²SCAN can choose the wrong magnetic order, or give one to a crystal that really has none."], "caution": "The crystal's structure or ground state is in some doubt; see the notes after the results.", "structure": {"cell": {"a": 7.469, "c": 10.508}, "sites": [["Mn", "4a", 0, 0.2458, 0], ["Mn", "4c", 0.2497, 0.2497, 0.375], ["Zr", "4b", 0.5, 0.2336, 0], ["S", "8d", 0.0104, 0.2484, 0.7558], ["S", "8d", 0.2534, 0.4857, 0.9942]], "relaxed_in": "r²SCAN", "starting_structure": "a calculated one from the Alexandria database"}, "values": {"gap_slope_with_pressure_meV_per_GPa": -57.4, "gap_slope_with_log_volume_eV": 4.02, "least_direct_gap_slope_with_log_volume_eV": 3.99, "log_moment_slope_with_log_volume": 0.25, "hydrostatic_bulk_modulus_GPa": 70.1}, "ground_state": {"method": "r²SCAN", "program": "dft", "energy_above_hull_meV_per_atom": 21, "band_gap_eV": 0.36, "magnetic_order": "ferrimagnetic"}, "notes_on_the_results": {"notes": ["With 1% less and more volume (steps of 0.01 in ln V), and the shape and atoms relaxed, in the same magnetic order, the pressure changes by +0.71 and −0.69 GPa, which is a bulk modulus of 70.1 GPa. Each 1% of volume changes a by 0.34% and c by 0.33%.", "The r²SCAN gap changes by −40 meV when squeezed and by +40 meV when stretched, so dE/d ln V is 4.02 eV and dE/dP is −57.4 meV per GPa.", "The least direct gap changes by −40 meV when squeezed and by +39 meV when stretched, so its dE/d ln V is 3.99 eV and its dE/dP is −56.9 meV per GPa.", "The integral of the spin density's size, which is 1.34 μB per atom, changes by −0.26% when squeezed and by +0.25% when stretched, so d ln m/d ln V is 0.25.", "The remaining notes are on the crystal's structure and ground state.", "Without a U, the gap in r²SCAN of a compound with moments on an open d shell can be several times too narrow."]}, "run_times": {"this_property": ["r²SCAN relaxation in a fixed cell, 5 runs (28 atoms, 64 k-points, spin-polarised): from 38 s (1 step) to 1.7 min (5 steps) on 16 vCPUs (Intel Xeon), summing to 6.3 min.", "r²SCAN single point with band energies, 3 runs (28 atoms, 64 k-points, bands at 21 k-points, spin-polarised): 38 to 55 s each on 16 vCPUs (Intel Xeon), summing to 2.4 min.", "Together these used 2.3 vCPU-hours."]}}